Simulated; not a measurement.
{"step": "CH3NCH2* → CH3NCH* + H*", "face": "Mo(321)", "about": "Part of a network of reactions for the thermal atomic layer deposition of Mo on itself. The slab was cut from the crystal at rev-vdW-DF2's lattice (a = 3.149 Å), and is 8.2 Å thick, with its lowest 45% of atoms held. It has narrow (110) terraces, between close-packed steps. In rev-vdW-DF2's tests of this slab with Cl, CO and an adatom, a finer k-mesh than the energies' moved an energy of adsorption by up to 0.02 eV (0.9%), a wider cell (where the site was the same) by 0.010 eV (0.5%), and more held layers by 0.007 eV (0.4%), where the percentages are of those energies' mean size.", "method": "Plane-wave PAW DFT in our DFT code. rev-vdW-DF2 made the structures and vibrations, from starts that learned potentials proposed, and r²SCAN+rVV10, optB88-vdW and RPBE are single points on those structures. optB88-vdW is close kin to rev-vdW-DF2, so their agreement shows little, and RPBE has no dispersion, so it binds large fragments too weakly. A star marks what is adsorbed. Each fragment is alone in its cell on a clean face, where a film that grows is crowded and rough. Energies are electronic, with no zero-point energy unless they say so. The slab is Mo66, with its lowest 30 atoms held, in a cell of 1.11 nm² by 25 Å, with a dipole correction. Its k-mesh is 2×2 shifted for structures and 3×3 for energies, which are extrapolated from a Gaussian smearing of 0.2 eV. Each energy had a search for lower electronic states. rev-vdW-DF2's also tested for a magnet, and the other methods have spin only where it found one. Wavenumbers are with the slab held still, so by the reduced mass the stretch of a bond to one of its atoms is too low, by up to about half where that atom is much the lighter. Reactants and products are each at their lowest found, and apart, from runs that aren't among those timed here. Free molecules and solids were relaxed in rev-vdW-DF2 too, in cells and meshes of their own, and each method has one cutoff for them and the slab. Atoms count as bonded within 1.22 times the sum of their covalent radii plus 0.1 Å, and hollows of different stacking aren't told apart.", "search": "The learned potential PET-MAD began 18 scans and 40 guesses with the bonds half made, and refined the lowest, which it also tried at 24 other places. Another learned potential climbed from 32 copies of the lowest tops. DFT tried 4 of the lowest paths, and a lower one may exist. Moves between sites and conformers are taken to be faster than the step. One calculator jumped between all these structures, which is the likely cause of any warning on its trajectory's energy.", "known_errors": ["Against 15 barriers of small molecules on Ru, Rh, Ir and NiAl, derived from measurements (three are those of functionals that match molecular beams, one of them RPBE), the mean absolute error was 0.41 eV (46% of the mean size) in rev-vdW-DF2, 0.50 (55%) in r²SCAN+rVV10, 0.35 (39%) in optB88-vdW and 0.16 (18%) in RPBE. On average rev-vdW-DF2 put the 7 from the gas 0.56 eV (77%) too low, the 5 splittings on the surface 0.29 eV (31%) too low and the 3 recombinations 0.28 eV (22%) too high. In rev-vdW-DF2, 29 differences between them of over 0.2 eV (0.87 on average) were 58% off, and 86% had the right sign. So rev-vdW-DF2 missed our pass mark (0.2 eV and 25%, with differences under 50% off and 85% right in sign). RPBE met it. Trends between faces are barely tested. No measured case had a halogen, a precursor or a large ligand, or was on Mo or a silicide.", "A random 162 steps were searched again on PET-MAD alone, about three times as hard and from another seed. In rev-vdW-DF2 its top was over 0.1 eV lower (about 14% of a typical barrier) in 24, and that much higher in 11. Only 10 of the lower ones were converged saddles that lead to the products, and those were at most 0.5 eV lower.", "As a test of the program alone, VASP made r²SCAN+rVV10 single points on the same structures for 1099 steps of smaller fragments without spin. Its barriers differed from our DFT code's by a mean 0.004 eV (0.6% of their mean size), and by at most 0.03."], "outcome": "The top is a saddle that was converged on DFT's forces, with a negative curvature along its mode. DFT relaxations from its two sides gave the structures before and after it. Those could stop at 0.05 eV/Å, so either may be a shelf and no true minimum.", "top_above_the_reactants_eV": {"rev-vdW-DF2": 0.46, "r²SCAN+rVV10": 0.52, "optB88-vdW": 0.49, "RPBE": 0.46, "range": "0.06 eV, 12% of their mean size (0.06 eV without RPBE)"}, "top_above_the_free_molecule_eV": {"rev-vdW-DF2": -2.19, "r²SCAN+rVV10": -2.42, "optB88-vdW": -2.09, "RPBE": -1.25, "range": "1.17 eV, 59% of their mean size (0.33 eV without RPBE)", "signs": "agree"}, "reaction_energy_eV": {"rev-vdW-DF2": -0.47, "r²SCAN+rVV10": -0.57, "optB88-vdW": -0.45, "RPBE": -0.41, "range": "0.16 eV, 34% of their mean size (0.12 eV without RPBE)", "signs": "agree"}, "rates": {"about": "By transition-state theory, at kT/h over the highest in free energy of the top and the two sides, with no tunnelling, diffusion or count of equivalent paths. Where two fragments meet, a constant is per site, and is to be multiplied by both coverages. The adsorbate's atoms vibrate harmonically on a rigid slab, with imaginary modes and those under 50 cm⁻¹ raised to that, which understates the entropy of what is loosely bound.", "°C": [200, 300, 400], "forward": {"rev-vdW-DF2_zero_point_change_to_the_top_eV": -0.12, "rev-vdW-DF2_prefactor_over_the_top_at_300_°C_per_s": "1.0e+13", "log10_rate_constant_per_s": {"rev-vdW-DF2": [9.3, 10.0, 10.5], "r²SCAN+rVV10": [8.7, 9.5, 10.1], "optB88-vdW": [9.1, 9.8, 10.4], "RPBE": [9.4, 10.1, 10.6], "range": [0.7, 0.6, 0.5], "range_without_RPBE": [0.6, 0.5, 0.4]}}, "backward": {"rev-vdW-DF2_zero_point_change_to_the_top_eV": -0.02, "rev-vdW-DF2_prefactor_over_the_top_at_300_°C_per_s": "6.6e+12", "log10_rate_constant_per_s": {"rev-vdW-DF2": [3.0, 4.7, 6.0], "r²SCAN+rVV10": [1.3, 3.3, 4.8], "optB88-vdW": [3.0, 4.7, 6.0], "RPBE": [3.7, 5.4, 6.5], "range": [2.4, 2.1, 1.7], "range_without_RPBE": [1.7, 1.4, 1.2]}}, "from_the_gas": {"about": "Of an ideal gas that is trapped at every collision, and then either leaves or takes this step, on 15 sites a nm².", "collisions_per_site_and_s_at_10_Pa": [12000.0, 11000.0, 10000.0], "log10_chance_per_collision": {"rev-vdW-DF2": [0.0, 0.0, 0.0], "r²SCAN+rVV10": [0.0, 0.0, 0.0], "optB88-vdW": [0.0, 0.0, 0.0], "RPBE": [0.0, 0.0, 0.0], "range": [0.0, 0.0, 0.0], "range_without_RPBE": [0.0, 0.0, 0.0]}}}, "in_rev-vdW-DF2": {"apart": {"CH3NCH2*": "C to 3 Mo; H to 1 Mo; N to 2 Mo", "CH3NCH*": "C to 3 Mo; N to 3 Mo", "H*": "H to 2 Mo"}, "along_the_path": {"before": {"eV_against_the_top_on_the_structures_mesh": -0.41, "parting_C1–H3_Å": 1.13, "bonded": "C to 2 Mo; N to 2 Mo"}, "top": {"eV_against_the_top_on_the_structures_mesh": 0.0, "parting_C1–H3_Å": 1.51, "bonded": "C to 2 Mo; H to 1 Mo; N to 2 Mo"}, "after": {"eV_against_the_top_on_the_structures_mesh": -0.67, "parting_C1–H3_Å": 2.8, "bonded": "C to 2 Mo; H to 3 Mo; N to 2 Mo"}}, "at_the_top": {"bonds_to_the_slab_Å": {"C1–Mo(s)": [2.16, 2.33], "H3–Mo(s)": [1.87], "N4–Mo(s)": [2.16, 2.21]}, "own_bonds_Å": {"C1–H2": 1.1, "C1–N4": 1.38, "N4–C5": 1.47, "C5–H6": 1.1, "C5–H7": 1.1, "C5–H8": 1.1}, "bader_charge_e": -0.9, "bader_charges_e": {"C1": 0.02, "H2": 0.04, "H3": -0.17, "N4": -1.18, "C5": 0.32, "H6": 0.02, "H7": 0.01, "H8": 0.03}, "work_function_eV": {"clean": 4.45, "with_it": 3.94}, "d_band_centre_of_the_bonded_atoms_when_clean_eV": -0.17, "largest_move_of_a_slab_atom_Å": 0.16, "wavenumbers_cm-1": "985i 112 136 143 239 261 347 376 600 669 833 932 1079 1087 1211 1218 1393 1433 1435 1466 2915 2935 2977 3022", "structure_Å": "C1 0.00 0.00 1.36; H2 -0.71 -0.05 2.21; H3 0.22 -1.41 0.85; N4 1.26 0.49 1.65; C5 1.61 0.86 3.02; H6 1.84 -0.05 3.60; H7 0.78 1.39 3.51; H8 2.50 1.50 3.01; Mo(s) -0.44 -0.57 -0.68; Mo(s) 0.52 1.89 0.11; Mo(s) 2.57 -0.10 0.03"}}, "notes": ["No barrier was sought between the gas and its adsorbed state."], "run_times": ["a search for a fragment's poses with the learned potential PET-MAD (74 atoms): 252 s on 16 vCPUs (AMD EPYC).", "a search for a step's saddles with the learned potential PET-MAD (74 atoms): 889 s on 16 vCPUs (Intel Xeon).", "rev-vdW-DF2 search for a saddle and its ends in our DFT code, with the learned potential PET-MAD choosing the steps, 2 runs (74 atoms): 503 to 1,073 s each on 16 vCPUs (AMD EPYC, Intel Xeon).", "rev-vdW-DF2 relaxation of a slab in our DFT code (66 atoms): 29 s on 16 vCPUs (AMD EPYC).", "rev-vdW-DF2 single point on a slab in our DFT code, with a search for lower electronic states, 3 runs (66 to 74 atoms): 16 to 325 s each on 16 vCPUs (AMD EPYC).", "r²SCAN+rVV10 single point on a slab in our DFT code, with a search for lower electronic states, 2 runs (66 to 74 atoms): 117 to 178 s each on 16 vCPUs (AMD EPYC).", "optB88-vdW single point on a slab in our DFT code, with a search for lower electronic states, 2 runs (66 to 74 atoms): 36 to 72 s each on 16 vCPUs (AMD EPYC).", "RPBE single point on a slab in our DFT code, with a search for lower electronic states, 2 runs (66 to 74 atoms): 34 to 63 s each on 16 vCPUs (AMD EPYC).", "searches for saddles and their ends with a learned potential, and not DFT (74 atoms): 34 s on one shared H100.", "rev-vdW-DF2 force constants of an adsorbate by finite differences in our DFT code, 2 runs (74 atoms): 494 to 516 s each on 16 vCPUs (AMD EPYC, Intel Xeon)."]}